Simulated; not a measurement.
{"property": "capture of carriers at a defect's level", "host": "4H-SiC", "formula": "SiC", "space_group": "P6_3mc", "defect": "an interstitial Mo", "symbol": "Mo_i", "level": "(+1/0)", "series": ["Capture at the levels of Mo_i in 4H-SiC", "Capture at the (+1/0) level of Mo_i in 4H-SiC, alone and with a neighbouring defect", "Capture at the (+1/0) level of interstitials in 4H-SiC", "Capture at the (+1/0) level of interstitial Mo, in several hosts"], "method": "Every value is calculated by DFT, and not measured, in our plane-wave PAW DFT code. Each is under its method's name: the screened hybrid HSE06; DD-r²SCAN, which is r²SCAN with a share of 1/ε∞ = 0.151 of unscreened exact exchange; the middle-range hybrid HISS; or plain r²SCAN, whose gap is too narrow. The cell has 160 sites, on r²SCAN's lattice, with a shifted 2×2×2 k-mesh and smooth cutoffs centred on 390 eV (HSE06 and HISS) and 450 eV (DD-r²SCAN and r²SCAN). Each charge's start came from a search of many sites, shapes and spins in r²SCAN and HSE06. HSE06 relaxed those starts. To find two states that a downhill path joins, one charge's structure is then given the other charge and relaxed. Each method relaxed both states at those spins, and followed each along the line through the minima, with closed shells kept unpolarised. Lower electronic states were searched for at both minima's structures, and not at the other points. The points take a looser SCF tolerance than the default, which moved a test's energy by under 0.2 meV. Where the carrier leaves its orbital on the defect, the difference of the two curves is extended as a straight line. Levels have Kumagai and Oba's correction (Phys. Rev. B 89, 195205), and count from that method's own band edges. The ions beyond the cell are added, as a second vibration that a point charge displaces, to the relaxation energies, Huang–Rhys factors, light, barriers and cross-sections. Cross-sections follow Alkauskas, Yan and Van de Walle (Phys. Rev. B 90, 075202), on each method's anharmonic curves. All take HSE06's electron–phonon coupling with the bands within 26 meV of the edge, uncorrected for the cell's charge, and a point charge's Sommerfeld factor at HSE06's harmonic mean mass. That analysis is by our own code. There is no spin–orbit coupling, dispersion term, vibrational entropy or narrowing of the gap by vibrations.", "lab_check": {"result": "This kind missed most of the marks that were set before it was compared with measurements. Only its levels passed. The figures are HSE06's, mostly for Si, Ge and GaN, and no gate oxide or silicon nitride was checked.", "levels": "Passed in HSE06 and DD-r²SCAN, and missed in the other two. 55 of 57 were found, and missed by 0.13 eV on average (10% of the gap), and by up to 0.67. DD-r²SCAN's missed by 0.13, HISS's by 0.18 and r²SCAN's by 0.28. Differences within a host missed by 0.14 eV, which is 90% of their mean size, though those over 0.2 eV had the right sign in 93% of pairs. The only three in oxides (Ga₂O₃ and ZnO) were all about 0.4 eV too shallow (34 to 71% of their depth). HSE06's gaps of GaN and AlN are 8% too narrow, and the other hybrids' 5 to 16% too wide. Oxides' gaps may be further off.", "relaxation_energies": "Missed. 20 were too large by 0.17 eV on average (53% of the measured mean), as an offset and not a factor, and the other hybrids' were larger still. In GaN about 0.07 eV of that comes from how the measured ones are defined. Changes within a host were good to 28%, and those over 0.1 eV had the right sign in 96% of pairs. Ten phonon energies were 37% too low, largely as they leave out the ions beyond the cell.", "light": "Missed. All 16 energies were too low, by 0.45 eV on average (17%; DD-r²SCAN's missed by 12% and HISS's by 11%) and by up to 1.3 in ZnO, though changes over 0.2 eV within a host all had the right sign. Ten widths in GaN were within 11% on average, but their order was unreliable.", "cross_sections": "Missed badly. 30 of 44 got a value. The 16 that release under three times their relaxation energy were off by a median factor of 10, and by up to 10⁵. The other 14 were off by a median factor of about 6,000, and by up to 10¹⁰ or more, nearly all too low, as were all 7 at attractive centres.", "barriers": "Missed. The cross-sections' own had a value for only 11, which missed by 0.02 eV on average, or as much as their size. Of the 16 classical barriers on the curves, 8 were under 0.1 eV, and the rest were 0.12 to 2.3 eV. So a high barrier or a small cross-section here doesn't show that the real capture is slow."}, "known_error": "A random sample, of 69 levels of 25 defects, was repeated in HSE06 in a cell about twice as large, at one k-point. In gaps over 2 eV the levels moved by 0.3% of the gap on average, the relaxation energies by 1.5% of their mean and the barriers by 5% of theirs. In narrower gaps those were 1.3%, 7% and 27%, the last mostly in a few cases. Cross-sections typically moved under twofold, but at worst by over 10⁵ (in Ge). By the later, fuller set of those repeats, about one in nine distances between the minima, and one in seven Huang–Rhys factors, moved by 10% or more. Searching 26 crossings in all coordinates changed their barriers by about 20% of their mean, and lowered 5 by over 0.1 eV. In a small cell, VASP's HSE06 repeated 172 sums of the two relaxation energies to 0.3% of their mean in the wider gaps, and to 0.5% in the narrower. In one more it ended in another electronic state, and was 55% higher. A barrier that rests on an extended curve is rough. Searching 47 defects again, with three times the random moves, found a state that was over 0.1 eV lower at 5 of their 154 stable charges (3%), all in oxides.", "definitions": "Q is the mass-weighted distance along the straight line from the higher charge's minimum (x = 0) to the lower's (x = 1). A charge's relaxation energy is its energy at the other's structure above its own minimum. Its phonon energy is from the cell's curvature along Q about that minimum, and its Huang–Rhys factor counts the phonons in its relaxation. A barrier on the curves is the least classical energy at which the two states meet, with the carrier at its band's edge. Tunnelling or a crossing off the line can make a real activation energy far lower, and a repulsive centre's field adds to it. Marcus's is (released − λ)²/4λ, for the mean relaxation energy λ, where the two are within twofold. A capture is inverted if it releases more than the final charge's relaxation energy. Light's energies are vertical ones, between the level and that band's edge. They're given where they lie in the gap and both charges keep the carrier on the defect, and don't show that it glows. A width is at half height, for a Gaussian. It takes one vibration along the line for all those in the cell, and so is narrower than they would give wherever soft and stiff ones both take part. A cross-section is for direct capture by many phonons alone, into one final structure, and is the coefficient over √(3kT/m), with the density-of-states mass. It leaves out capture through excited or hydrogen-like states, other vibrations, Auger capture and light, so a real one can be far larger. The carrier is taken to be in its band, though many oxides trap holes by themselves. A host's atom between the sites, with an empty site beside it, has sometimes just swung aside by about 1 Å, with its bonds whole. A small v is a vacancy.", "band_gap_eV": {"HSE06": 3.14, "DD-r²SCAN": 3.5, "HISS": 3.68, "r²SCAN": 2.61}, "level_above_valence_band_eV": {"HSE06": 1.9, "DD-r²SCAN": 2.09, "HISS": 2.35, "r²SCAN": 1.51}, "distance_between_the_minima_u½Å": {"HSE06": 1.1, "DD-r²SCAN": 1.13, "HISS": 1.11, "r²SCAN": 1.1}, "longest_move_of_an_atom_Å": {"HSE06": 0.08, "DD-r²SCAN": 0.08, "HISS": 0.08, "r²SCAN": 0.08}, "part_of_each_relaxation_energy_from_ions_beyond_the_cell_eV": 0.09, "states": [{"charge": 1, "net_spin_μB": 1, "structure_in_HSE06": "One Mo lies between the sites, with 6 Si at 2.19 to 2.57 Å and 6 C at 2.19 to 2.30 Å. Only an atom's twelve nearest neighbours are counted, and others may be as near as the last.", "relaxation_energy_eV": {"HSE06": 0.4, "DD-r²SCAN": 0.42, "HISS": 0.42, "r²SCAN": 0.39}, "phonon_energy_meV": {"HSE06": 45, "DD-r²SCAN": 44, "HISS": 46, "r²SCAN": 43}, "Huang_Rhys_factor": {"HSE06": 7.6, "DD-r²SCAN": 8.1, "HISS": 8.0, "r²SCAN": 7.6}}, {"charge": 0, "net_spin_μB": 0, "structure_in_HSE06": "One Mo lies between the sites, with 6 Si at 2.20 to 2.49 Å and 6 C at 2.21 to 2.31 Å. Only an atom's twelve nearest neighbours are counted, and others may be as near as the last.", "relaxation_energy_eV": {"HSE06": 0.36, "DD-r²SCAN": 0.38, "HISS": 0.38, "r²SCAN": 0.36}, "phonon_energy_meV": {"HSE06": 47, "DD-r²SCAN": 47, "HISS": 48, "r²SCAN": 46}, "Huang_Rhys_factor": {"HSE06": 6.6, "DD-r²SCAN": 7.0, "HISS": 6.9, "r²SCAN": 6.5}}], "electron_capture": {"reaction": "Mo_i(+1) + e⁻ → Mo_i(0)", "centre": "attractive", "energy_released_eV": {"HSE06": 1.24, "DD-r²SCAN": 1.42, "HISS": 1.33, "r²SCAN": 1.1}, "Marcus's_barrier_eV": {"HSE06": 0.49, "DD-r²SCAN": 0.65, "HISS": 0.53, "r²SCAN": 0.35}, "emitted_light_eV": {"HSE06": 0.88, "DD-r²SCAN": 1.03, "HISS": 0.95, "r²SCAN": 0.74}, "its_width_at_0_K_eV": {"HSE06": 0.34, "DD-r²SCAN": 0.35, "HISS": 0.35, "r²SCAN": 0.34}, "absorbed_light_that_frees_the_carrier_eV": {"HSE06": 1.64, "DD-r²SCAN": 1.83, "HISS": 1.75, "r²SCAN": 1.48}, "doubts_on_the_cross_section": "In HSE06 the capture releases over three times its relaxation energy, where one vibration gives far too little, and other routes usually take over. With the coupling at Mo_i(+1) instead, HSE06 gives 3.2e-19 cm². An attractive centre often captures much faster through its hydrogen-like states.", "direct_multiphonon_cross_section_at_300_K_cm²": {"HSE06": 2.9e-20, "DD-r²SCAN": 2e-21, "HISS": 9.8e-21, "r²SCAN": 2.5e-19}, "its_range_among_the_hybrids_in_decades": 1.2, "in_HSE06": {"coupling_eV_per_u½Å": 0.003, "coupling_taken_at": "Mo_i(0)", "Sommerfeld_factor_at_300_K": 9.5, "coefficient_at_300_K_cm³_per_s": 5.7e-13, "cross_section_cm²": {"150 K": 3.2e-20, "450 K": 4.2e-20}, "its_activation_energy_near_300_K_eV": 0.01}}, "hole_capture": {"reaction": "Mo_i(0) + h⁺ → Mo_i(+1)", "centre": "neutral", "energy_released_eV": {"HSE06": 1.9, "DD-r²SCAN": 2.09, "HISS": 2.35, "r²SCAN": 1.51}, "barrier_rests_on_an_extended_curve_in": "HSE06, DD-r²SCAN and HISS", "Marcus's_barrier_eV": {"HSE06": 1.52, "DD-r²SCAN": 1.79, "HISS": 2.37, "r²SCAN": 0.87}, "emitted_light_eV": {"HSE06": 1.5, "DD-r²SCAN": 1.67, "HISS": 1.93, "r²SCAN": 1.12}, "its_width_at_0_K_eV": {"HSE06": 0.38, "DD-r²SCAN": 0.39, "HISS": 0.39, "r²SCAN": 0.37}, "absorbed_light_that_frees_the_carrier_eV": {"HSE06": 2.26, "DD-r²SCAN": 2.47, "HISS": 2.73, "r²SCAN": 1.87}, "doubts_on_the_cross_section": "In HSE06 the capture releases over three times its relaxation energy, where one vibration gives far too little, and other routes usually take over. The coupling along the line is very weak, as it is where symmetry forbids it, so other vibrations, or a band just past the edge, may carry the capture.", "direct_multiphonon_cross_section_at_300_K_cm²": {"HSE06": "under 1e-24", "DD-r²SCAN": "under 1e-24", "HISS": "under 1e-24", "r²SCAN": 4e-23}, "in_HSE06": {"coupling_eV_per_u½Å": 0.0009, "coupling_taken_at": "Mo_i(+1)", "Sommerfeld_factor_at_300_K": 1.0}}, "agreement_between_methods": {"the_level_lies": {"in the gap's upper half": "HSE06, DD-r²SCAN, HISS and r²SCAN"}, "the_lower_barrier_on_the_curves_is": {"the electron's": "HSE06, DD-r²SCAN, HISS and r²SCAN"}, "the_electron's_capture_is": {"inverted": "HSE06, DD-r²SCAN, HISS and r²SCAN"}, "the_hole's_capture_is": {"inverted": "HSE06, DD-r²SCAN, HISS and r²SCAN"}, "range_of_λ_among_the_hybrids_as_percent_of_its_mean": 6}, "atoms_in_HSE06": {"orbital_that_takes_the_carrier": "By Löwdin's projections at x = 0.5 and one k-point, which can make like atoms differ, it has 61% on Mo1 (mostly d), 5% on C2 (mostly p) and 5% on C1 (mostly p), and 3% on the half of the atoms that is furthest from the defect.", "bonds_and_near_distances_that_change_most_Å_from_+1_to_0": ["Si3–C2 2.049 → 1.951", "Si2–C1 2.048 → 1.950", "Si1–C3 2.048 → 1.951", "Si4–Mo1 2.559 → 2.475", "Si5–Mo1 2.559 → 2.476", "Si6–Mo1 2.566 → 2.485"], "columns": "atom | place at x = 0, in Å from the defect's middle | move to x = 1, in Å | moments at x = 0 and 1, in μB | Bader charges likewise", "nearest_atoms": ["Mo1 | 0.00 0.00 0.00 | 0.00 0.00 0.04 | 0.56 0.00 | 0.18 -0.04", "Si1 | 1.74 -1.00 -0.87 | 0.01 -0.01 0.06 | 0.03 0.00 | 2.72 2.74", "Si2 | 0.01 2.01 -0.88 | 0.00 0.02 0.06 | 0.03 0.00 | 2.72 2.74", "Si3 | -1.74 -1.00 -0.87 | -0.01 -0.01 0.06 | 0.03 0.00 | 2.72 2.74", "C1 | 0.01 1.86 1.17 | 0.00 0.07 -0.04 | 0.05 0.00 | -2.73 -2.81", "C2 | -1.61 -0.93 1.17 | -0.06 -0.03 -0.04 | 0.05 0.00 | -2.73 -2.81", "C3 | 1.61 -0.92 1.17 | 0.06 -0.03 -0.04 | 0.05 0.00 | -2.73 -2.81", "C4 | 0.00 -1.81 -1.42 | 0.00 0.01 0.03 | 0.01 0.00 | -2.67 -2.67", "C5 | -1.57 0.91 -1.42 | 0.01 0.00 0.03 | 0.01 0.00 | -2.67 -2.67", "C6 | 1.57 0.91 -1.42 | -0.01 0.00 0.03 | 0.01 0.00 | -2.67 -2.67", "Si4 | 0.00 -1.84 1.78 | 0.00 0.04 -0.04 | 0.02 0.00 | 2.83 2.77", "Si5 | -1.59 0.92 1.78 | 0.03 -0.02 -0.04 | 0.02 0.00 | 2.83 2.77", "Si6 | 1.60 0.92 1.78 | -0.03 -0.02 -0.04 | 0.02 0.00 | 2.83 2.78"]}, "curves_in_HSE06": {"columns": "x | Q in u½Å | the cell's energy in eV above its own minimum, of Mo_i(+1) | of Mo_i(0). Brackets mark a point that the curve leaves out, as one charge's electrons are changing their state there or before it, and a dash one that wasn't obtained.", "points": ["-3.16 | -3.46 | 2.603 | 3.577", "-2.30 | -2.53 | 1.397 | 2.360", "-1.48 | -1.62 | 0.590 | 1.426", "-0.69 | -0.76 | 0.132 | 0.721", "0.00 | 0.00 | 0.000 | 0.275", "0.25 | 0.27 | 0.018 | 0.160", "0.50 | 0.55 | 0.074 | 0.073", "0.75 | 0.82 | 0.170 | 0.019", "1.00 | 1.10 | 0.308 | 0.000", "1.68 | 1.85 | 0.926 | 0.162", "2.29 | 2.51 | 1.821 | 0.632", "2.87 | 3.15 | (2.872) | 1.430", "3.44 | 3.77 | – | 2.633"]}, "host_crystal": {"primitive_cell_Å": ["3.0779 0.0000 0.0000", "-1.5390 2.6655 0.0000", "0.0000 0.0000 10.0772"], "supercell_matrix": [[0, 4, 0], [2, -1, -1], [-5, -2, 0]], "nearest_image_Å": 12.3, "means_over_directions_in_r²SCAN": {"optical_permittivity": 6.64, "static_permittivity": 10.0, "mean_longitudinal_optical_phonon_meV": 121}, "masses_of_one_band_and_valley_in_HSE06": {"electron": {"density_of_states": 0.35, "harmonic_mean": 0.34}, "hole": {"density_of_states": 1.6, "harmonic_mean": 0.68}}}, "run_times": ["HSE06 relaxation and search for lower electronic states in our DFT code, 3 runs (161 atoms): 21 to 26 s each on one H100.", "HSE06 in our DFT code: both charges' relaxations, the points of both curves, and the searches for lower electronic states (161 atoms): 204 s on one H100.", "HSE06 relaxation of the perfect supercell, and band edges in the primitive cell, in our DFT code (160 atoms): 12 s on one H200.", "HSE06 electron–phonon couplings with the band edges in our DFT code (161 atoms): 98 s on one H100.", "DD-r²SCAN in our DFT code: both charges' relaxations, the points of both curves, and the searches for lower electronic states (161 atoms): 230 s on one H100.", "DD-r²SCAN relaxation of the perfect supercell, and band edges in the primitive cell, in our DFT code (160 atoms): 13 s on one H200.", "HISS in our DFT code: both charges' relaxations, the points of both curves, and the searches for lower electronic states (161 atoms): 231 s on one H100.", "HISS relaxation of the perfect supercell, and band edges in the primitive cell, in our DFT code (160 atoms): 33 s on one H200.", "r²SCAN in our DFT code: both charges' relaxations, the points of both curves, and the searches for lower electronic states (161 atoms): 1,273 s on 32 vCPUs (AMD EPYC 9755).", "r²SCAN relaxation of the perfect supercell, and band edges in the primitive cell, in our DFT code (160 atoms): 23 s on 32 vCPUs (AMD EPYC)."]}